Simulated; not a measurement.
{"material": "amorphous SiO₂/largely crystalline HfO₂ with an oxide layer of 75% Pa and 25% V", "family": "dipole layers between amorphous silica and largely crystalline hafnia", "design": {"dopant": "V", "codopant": "Pa", "share": 75}, "added_cations_1e14_per_cm2": {"Pa": 5.44, "V": 1.81}, "method": "Learned potentials made this structure. NEP89 quenched the two films, and PET-MAD relaxed them, and then, with every mass set to 25 u, melted the middle of the stack at 5000 K, held it at 3200 K for 4.5 ps, cooled it to 1400 K in 9 ps and then to 100 K, and relaxed it. r²SCAN at 500 eV (PAW, Γ point, dipole correction) then relaxed it for up to 12 steps, towards 0.12 eV/Å. Atoms tagged 0 stayed where the potentials put them, and those tagged 2 moved as one body. The undoped stacks' and crystalline oxides' values were calculated beforehand in the DFT code, with the same PAW files. A threshold shift is the vacuum step of a blank, which is the same stack with a layer of HfO₂, less this stack's.", "check_against_measurements": "This method missed its check: for six elements, differences between mean shifts were 0.32 V off, where 0.25 was allowed and predicting no change gives 0.44. That supports a large change's direction, and not its size. The other quantities are unchecked. No measured shift was compared for Pa. No measured shift was compared for V.", "limits": "There is no silicon channel, gate metal or fixed charge, and the layer was put at the interface by hand. The potentials have no explicit long-range electrostatics. PET-MAD's energies favour large dipoles more than r²SCAN's do, so it probably exaggerates differences between layers. The slab's free faces can set its gap. The melt's height is fixed by an assumed volume for each oxide, which the added thickness mostly repeats.", "note": "This is one small glass. Its step scatters from glass to glass by 0.6 to 1.2 V, depending on the layer, so only the mean of many is a prediction. A state's shares are as the DFT code divides it among the atoms, and another division would give other shares.", "zero_of_the_shifts": "The blank only adds HfO₂ to HfO₂, which should shift nothing, yet its vacuum step lies 0.26 ± 0.05 V from that of the stack with no layer, for an unknown cause. So the zero of these shifts is unsure by about that much, and those from the blank were mostly more negative than the measured ones.", "threshold_shift_of_all_cells_V": {"mean": -0.267, "standard_error": 0.06, "cells": 127, "mean_from_the_stack_with_no_layer": -0.001}, "r2SCAN": {"vacuum_step_hafnia_less_silica_eV": -1.028, "slab_gap_eV": 2.016, "highest_filled_state_shares": {"O": 0.95, "Si": 0.0, "Hf": 0.05, "V": 0.0, "Pa": 0.0}, "lowest_empty_state_shares": {"O": 0.22, "Si": 0.0, "Hf": 0.03, "V": 0.69, "Pa": 0.06}, "threshold_shift_V": -0.594, "largest_force_left_eV_per_angstrom": 0.082, "dopants": {"Pa": {"effective_coordination_number": 4.81, "oxygen_bond_angstrom": 2.165, "share_of_its_oxygens_on_Si": 0.27, "share_of_its_oxygens_on_Hf": 0.69}, "V": {"effective_coordination_number": 4.22, "oxygen_bond_angstrom": 1.742, "share_of_its_oxygens_on_Si": 0.22, "share_of_its_oxygens_on_Hf": 0.78}}, "Si_O_Si_bridges": 40, "oxygens_on_one_Si": 16, "O_O_bonds": 0}, "structure_from_the_learned_potentials": {"cell_angstrom": [10.5, 10.5, 30.0], "elements": "O Si O Si O O O Si Si Si Si O O O O O O O Si O O O O O O O O Si Si O O O Si Si Si Si O O O O O Si O Si Si O O Si O O O Si Si Si O O Si O O O O O O O O O O Si Si O O Si O O O O Hf O Hf O Hf O O O O O O O Hf O O O O Hf O Hf Hf Hf Hf Hf O O O O O O O O Hf Hf O O O O O O O O Hf Hf O O Hf O Hf O O Hf O Hf O Hf O O Hf O Hf O Hf Hf O Hf O O O O O V Pa O O O O O Pa O O O O O O Pa O O Pa O Pa O Pa O O V", "tags": "1110001101110111100011001101110100101100111100011110000000010000010000011221121111111212211212212211222212111121112221121222222221121121221211221111111111111111111111111111", "positions_angstrom": [[5.103, 3.378, 15.591], [3.246, 2.282, 12.293], [6.33, 2.321, 10.072], [8.991, 2.382, 6.539], [5.299, 9.043, 7.438], [9.316, 6.219, 5.453], [5.648, 8.98, 13.878], [8.998, 2.009, 11.719], [4.609, 7.704, 8.021], [2.644, 0.559, 14.865], [6.105, 1.916, 11.626], [1.887, 9.868, 10.169], [9.418, 9.768, 7.801], [9.904, 1.392, 12.934], [6.965, 5.602, 9.897], [1.392, 6.963, 14.89], [4.329, 5.081, 9.821], [3.86, 3.095, 8.327], [1.38, 1.75, 6.898], [6.755, 5.609, 5.446], [4.842, 2.73, 12.253], [4.918, 7.549, 9.614], [10.026, 8.776, 5.452], [5.055, 3.831, 6.187], [7.494, 2.451, 12.35], [8.647, 1.226, 10.316], [8.08, 2.36, 7.893], [5.46, 6.148, 10.34], [0.799, 5.674, 10.43], [0.59, 5.61, 12.046], [10.437, 7.407, 7.651], [6.079, 0.352, 12.056], [5.292, 5.45, 6.119], [2.692, 6.386, 6.47], [2.564, 0.714, 9.583], [8.342, 5.941, 9.079], [0.924, 8.686, 12.362], [9.792, 5.633, 9.772], [0.071, 2.704, 6.812], [8.96, 0.892, 5.835], [1.801, 4.513, 9.841], [6.542, 10.311, 13.576], [2.213, 3.437, 12.667], [1.069, 8.608, 10.744], [9.948, 10.167, 6.302], [8.339, 5.241, 7.638], [8.464, 3.611, 5.62], [7.488, 1.556, 9.185], [8.126, 10.024, 13.75], [3.195, 7.489, 13.049], [9.815, 3.357, 11.416], [4.161, 2.634, 6.804], [5.199, 0.071, 7.953], [8.218, 5.172, 6.019], [0.951, 0.298, 6.3], [2.693, 2.35, 6.133], [10.4, 7.28, 6.02], [2.547, 5.174, 7.563], [3.906, 0.121, 8.932], [10.101, 8.785, 10.11], [8.208, 7.57, 8.92], [5.4, 6.366, 7.486], [3.919, 6.022, 5.436], [6.625, 0.3, 8.661], [1.715, 1.569, 8.462], [2.895, 1.668, 10.842], [4.995, 1.237, 6.827], [9.597, 8.398, 8.651], [3.162, 4.442, 8.891], [3.12, 7.67, 7.364], [1.366, 6.71, 5.618], [6.663, 3.683, 18.17], [0.108, 1.682, 18.139], [1.759, 9.708, 24.56], [1.76, 6.21, 24.564], [10.496, 9.67, 20.924], [4.628, 4.395, 20.371], [1.758, 2.707, 24.56], [6.465, 7.521, 19.71], [7.48, 4.196, 16.821], [6.296, 0.953, 19.67], [2.094, 9.343, 17.394], [4.654, 8.164, 18.72], [8.172, 6.461, 20.497], [0.181, 9.154, 15.121], [4.164, 4.46, 22.55], [9.654, 5.426, 16.286], [9.414, 4.465, 22.549], [2.91, 7.958, 24.136], [2.035, 6.161, 17.324], [0.2, 6.153, 20.918], [9.418, 7.958, 22.551], [6.906, 8.466, 16.185], [2.906, 0.958, 24.133], [6.685, 0.96, 22.747], [2.121, 0.98, 17.722], [0.324, 9.708, 23.031], [5.575, 6.209, 23.035], [0.738, 7.918, 16.679], [1.58, 6.024, 19.295], [9.411, 0.964, 22.548], [1.439, 4.46, 22.746], [9.45, 9.712, 24.499], [9.448, 2.712, 24.5], [5.225, 4.418, 18.422], [9.452, 6.21, 24.506], [1.765, 0.507, 19.673], [4.043, 0.348, 18.676], [10.161, 1.056, 20.15], [9.649, 7.926, 20.35], [6.689, 4.461, 22.744], [6.843, 6.583, 18.063], [2.795, 4.613, 19.9], [10.389, 2.86, 20.906], [4.16, 0.959, 22.55], [7.011, 6.209, 24.563], [4.201, 9.71, 24.508], [6.435, 10.023, 18.028], [5.126, 6.972, 13.808], [8.156, 0.96, 24.132], [5.57, 9.668, 20.738], [4.201, 6.207, 24.504], [8.16, 7.959, 24.134], [1.444, 7.959, 22.744], [2.907, 4.457, 24.134], [7.008, 2.712, 24.561], [6.691, 7.958, 22.746], [5.571, 2.711, 23.034], [7.01, 9.708, 24.561], [9.225, 4.628, 20.458], [5.466, 2.576, 20.779], [5.572, 9.708, 23.035], [9.146, 7.888, 16.877], [3.659, 0.738, 16.136], [0.321, 2.71, 23.031], [1.234, 1.069, 15.493], [8.158, 4.46, 24.134], [1.435, 0.959, 22.744], [9.668, 0.302, 14.75], [0.323, 6.21, 23.034], [7.716, 3.927, 19.401], [7.802, 6.342, 16.374], [4.166, 7.965, 22.553], [4.198, 2.709, 24.503], [8.79, 10.483, 16.662], [6.327, 1.137, 14.558], [6.606, 5.943, 14.808], [1.877, 8.154, 13.768], [6.914, 3.264, 14.715], [8.215, 0.951, 19.915], [6.386, 2.113, 18.042], [5.493, 6.354, 11.946], [10.474, 4.672, 18.827], [2.531, 7.623, 20.207], [4.682, 9.226, 16.772], [2.74, 9.453, 14.618], [3.117, 1.191, 13.477], [4.376, 7.536, 15.86], [0.308, 7.64, 18.74], [8.6, 4.219, 13.922], [1.207, 4.042, 15.248], [3.261, 4.573, 16.169], [9.242, 2.298, 15.518], [3.833, 5.393, 14.497], [10.235, 3.542, 16.934], [1.549, 7.137, 10.221], [0.226, 3.941, 13.276], [8.167, 8.724, 19.228], [3.329, 9.412, 20.087], [2.387, 3.038, 17.368], [5.459, 6.169, 20.854], [7.949, 9.233, 17.341]]}, "structure_after_r2SCAN": {"cell_angstrom": [10.5, 10.5, 30.0], "elements": "O Si O Si O O O Si Si Si Si O O O O O O O Si O O O O O O O O Si Si O O O Si Si Si Si O O O O O Si O Si Si O O Si O O O Si Si Si O O Si O O O O O O O O O O Si Si O O Si O O O O Hf O Hf O Hf O O O O O O O Hf O O O O Hf O Hf Hf Hf Hf Hf O O O O O O O O Hf Hf O O O O O O O O Hf Hf O O Hf O Hf O O Hf O Hf O Hf O O Hf O Hf O Hf Hf O Hf O O O O O V Pa O O O O O Pa O O O O O O Pa O O Pa O Pa O Pa O O V", "tags": "1110001101110111100011001101110100101100111100011110000000010000010000011221121111111212211212212211222212111121112221121222222221121121221211221111111111111111111111111111", "positions_angstrom": [[5.139, 3.382, 15.41], [3.274, 2.274, 12.238], [6.345, 2.33, 10.043], [8.991, 2.382, 6.539], [5.299, 9.043, 7.438], [9.316, 6.219, 5.453], [5.61, 8.972, 13.858], [9.016, 1.986, 11.642], [4.609, 7.704, 8.021], [2.64, 0.508, 14.753], [6.114, 1.873, 11.576], [1.872, 9.88, 10.15], [9.418, 9.768, 7.801], [9.93, 1.392, 12.856], [6.966, 5.583, 9.879], [1.394, 6.912, 14.75], [4.326, 5.08, 9.815], [3.86, 3.095, 8.327], [1.38, 1.75, 6.898], [6.755, 5.609, 5.446], [4.871, 2.698, 12.223], [4.923, 7.551, 9.609], [10.026, 8.776, 5.452], [5.055, 3.831, 6.187], [7.511, 2.396, 12.302], [8.651, 1.182, 10.272], [8.08, 2.36, 7.893], [5.468, 6.142, 10.302], [0.806, 5.679, 10.386], [0.613, 5.601, 12.0], [10.437, 7.407, 7.651], [6.077, 0.301, 11.976], [5.292, 5.45, 6.119], [2.692, 6.386, 6.47], [2.564, 0.712, 9.564], [8.342, 5.941, 9.079], [0.919, 8.691, 12.32], [9.797, 5.64, 9.752], [0.071, 2.704, 6.812], [8.96, 0.892, 5.835], [1.798, 4.503, 9.822], [6.556, 10.255, 13.49], [2.235, 3.42, 12.611], [1.07, 8.608, 10.702], [9.948, 10.167, 6.302], [8.339, 5.241, 7.638], [8.464, 3.611, 5.62], [7.491, 1.547, 9.161], [8.142, 9.935, 13.623], [3.213, 7.47, 12.906], [9.812, 3.34, 11.321], [4.161, 2.634, 6.804], [5.199, 0.071, 7.953], [8.218, 5.172, 6.019], [0.951, 0.298, 6.3], [2.693, 2.35, 6.133], [10.4, 7.28, 6.02], [2.547, 5.174, 7.563], [3.906, 0.121, 8.932], [10.09, 8.786, 10.11], [8.208, 7.57, 8.92], [5.4, 6.366, 7.486], [3.919, 6.022, 5.436], [6.625, 0.3, 8.661], [1.715, 1.569, 8.462], [2.923, 1.684, 10.789], [4.995, 1.237, 6.827], [9.597, 8.398, 8.651], [3.162, 4.442, 8.891], [3.12, 7.67, 7.364], [1.366, 6.71, 5.618], [6.593, 3.636, 17.982], [0.117, 1.642, 17.96], [1.689, 9.633, 24.329], [1.69, 6.135, 24.333], [10.406, 9.593, 20.693], [4.556, 4.312, 20.164], [1.687, 2.633, 24.329], [6.401, 7.446, 19.529], [7.471, 4.14, 16.669], [6.214, 0.882, 19.427], [2.151, 9.255, 17.27], [4.6, 8.129, 18.524], [8.102, 6.403, 20.301], [0.2, 9.123, 15.034], [4.094, 4.386, 22.32], [9.658, 5.38, 16.183], [9.343, 4.391, 22.318], [2.84, 7.884, 23.905], [2.002, 6.052, 17.162], [0.125, 6.078, 20.702], [9.347, 7.883, 22.32], [6.845, 8.351, 16.041], [2.836, 0.884, 23.902], [6.614, 0.886, 22.516], [2.131, 0.941, 17.592], [0.254, 9.633, 22.8], [5.504, 6.135, 22.804], [0.744, 7.846, 16.54], [1.51, 5.925, 19.119], [9.34, 0.89, 22.317], [1.369, 4.386, 22.515], [9.38, 9.637, 24.268], [9.378, 2.638, 24.269], [5.133, 4.358, 18.178], [9.382, 6.135, 24.275], [1.721, 0.399, 19.508], [4.031, 0.301, 18.557], [10.092, 0.98, 19.936], [9.583, 7.852, 20.146], [6.618, 4.386, 22.514], [6.801, 6.492, 17.896], [2.724, 4.512, 19.709], [10.3, 2.784, 20.681], [4.09, 0.885, 22.319], [6.941, 6.135, 24.332], [4.131, 9.636, 24.277], [6.364, 9.977, 17.777], [5.117, 6.915, 13.744], [8.085, 0.886, 23.901], [5.534, 9.566, 20.519], [4.131, 6.133, 24.273], [8.09, 7.884, 23.904], [1.374, 7.884, 22.513], [2.836, 4.383, 23.903], [6.938, 2.637, 24.33], [6.621, 7.884, 22.515], [5.5, 2.636, 22.803], [6.94, 9.634, 24.33], [9.135, 4.556, 20.266], [5.403, 2.508, 20.551], [5.502, 9.634, 22.804], [9.116, 7.85, 16.67], [3.653, 0.701, 16.016], [0.251, 2.636, 22.8], [1.22, 1.02, 15.352], [8.088, 4.386, 23.903], [1.365, 0.884, 22.513], [9.657, 0.252, 14.653], [0.253, 6.136, 22.804], [7.598, 3.877, 19.244], [7.79, 6.288, 16.223], [4.096, 7.891, 22.322], [4.128, 2.635, 24.272], [8.772, 10.409, 16.539], [6.392, 1.091, 14.459], [6.618, 5.852, 14.653], [1.906, 8.111, 13.663], [6.986, 3.193, 14.613], [8.151, 0.872, 19.643], [6.322, 2.07, 17.828], [5.515, 6.339, 11.9], [10.396, 4.574, 18.651], [2.468, 7.532, 19.96], [4.658, 9.147, 16.582], [2.785, 9.396, 14.537], [3.13, 1.136, 13.373], [4.33, 7.402, 15.748], [0.233, 7.537, 18.533], [8.68, 4.182, 13.808], [1.218, 4.005, 15.13], [3.32, 4.531, 16.038], [9.155, 2.232, 15.413], [3.822, 5.331, 14.337], [10.278, 3.497, 16.773], [1.55, 7.144, 10.174], [0.236, 3.921, 13.173], [8.102, 8.662, 19.012], [3.297, 9.32, 19.923], [2.38, 2.986, 17.194], [5.384, 6.087, 20.621], [7.91, 9.148, 17.181]]}, "run_times": ["melt and quench of 2 cells with the learned potential PET-MAD, 64 runs (172 atoms): 1,989 to 6,439 s each on 4 vCPUs (AMD EPYC, Intel Xeon).", "r²SCAN relaxation, 128 runs (172 atoms): 423 to 2,079 s each on 16 vCPUs (AMD EPYC, Intel Xeon).", "HSE06 single point, 4 runs (172 atoms): 623 to 1,666 s each on 16 vCPUs (AMD EPYC, Intel Xeon)."]}